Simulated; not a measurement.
{"formula": "Rb5IrO6", "space_group": "C2/m", "property": "magnetic ordering temperature, exchange couplings and magnons", "method": {"name": "r²SCAN linear response, with a classical Monte Carlo", "program": "The DFT code and UppASD 6.0.2"}, "notes": ["These values belong to the calculated collinear order, which may well not be the real one, and another order would have others.", "The spins are turned slightly, with all the electrons free to relax, and the energy is mapped on E = −Σ J e·e over pairs of unit vectors, so a positive J favours parallel spins.", "The Curie–Weiss temperature is much rougher than an ordering temperature, and can have the wrong sign where couplings compete.", "A coupling's neighbours are the number of such pairs that an atom of its first site has, on average.", "An element's sites are numbered as they come in the structure.", "The values leave out spin–orbit coupling.", "The remaining notes are on the crystal's structure and ground state.", "Without a U, r²SCAN can turn an insulating oxide or halide with moments into a metal.", "The magnetic orders were compared without spin–orbit coupling, which is strong on Ir, and can change which is lowest.", "r²SCAN can give a metal moments that are too large, or that the real one lacks, and can choose the wrong order."], "caution": "Some of these results are doubtful; see the notes after them.", "structure": {"cell": {"a": 6.658, "b": 11.366, "c": 6.439, "beta": 111.05}, "sites": [["Rb", "2a", 0, 0, 0], ["Rb", "4g", 0, 0.333, 0], ["Rb", "4h", 0, 0.1668, 0.5], ["Ir", "2d", 0, 0.5, 0.5], ["O", "4i", 0.326, 0, 0.6844], ["O", "8j", 0.1814, 0.3807, 0.6863]], "relaxed_in": "r²SCAN", "starting_structure": "a calculated one from the Alexandria database"}, "values": {"curie_temperature_K": 73, "mean_field_temperature_K": 102, "curie_weiss_temperature_K": 102, "model_keeps_the_order": true, "magnon_bandwidth_meV": 52, "spin_wave_stiffness_meV_Å2": 151, "exchange_stiffness_pJ_per_m": 0.53, "mean_spins_with_what_they_induce_μB": {"Ir": 2.0}, "chief_couplings": [{"pair": "Ir–Ir", "distance_Å": 6.44, "neighbours": 2, "J_meV": 2.79}, {"pair": "Ir–Ir", "distance_Å": 6.59, "neighbours": 4, "J_meV": 2.34}, {"pair": "Ir–Ir", "distance_Å": 6.66, "neighbours": 2, "J_meV": 1.36}, {"pair": "Ir–Ir", "distance_Å": 7.42, "neighbours": 2, "J_meV": 5.82}, {"pair": "Ir–Ir", "distance_Å": 8.33, "neighbours": 4, "J_meV": -0.29}, {"pair": "Ir–Ir", "distance_Å": 10.01, "neighbours": 4, "J_meV": -0.1}]}, "ground_state": {"method": "r²SCAN", "program": "dft", "energy_above_hull_meV_per_atom": 1, "magnetic_order": "ferromagnetic", "kind_of_order_is_decided_in_this_method": false}, "notes_on_the_results": {"notes": ["An oxide or a halide without a gap is often a false metal, whose couplings can be far from the real crystal's.", "In this calculation it is a metal. The moments on O1 (0.20 μB) and O2 (0.12 μB) count as induced, and not as spins. Induced moments are by Hirshfeld's partitioning.", "All of one atom's couplings add up to: Ir +26.5 meV. The model fades them out between 12 and 24 Å, and each sum is of the faded ones, though the chief couplings are given whole.", "In the model this order is stable against every small turn, so no spiral, canting or other order lies lower.", "The magnons are from linear spin-wave theory without anisotropy. Their stiffness is the geometric mean of three principal values that run from 96 to 360 meV Å². The higher magnons would be broadened by the electrons' spin flips.", "The response is on a k-mesh of 512 points, with a smearing of 0.1 eV.", "A metal's distant couplings converge slowly. In our test on 142 metals of up to 16 atoms, by the force theorem, a k-mesh 1.5 times as fine, with the couplings faded out by 36 Å, changed the mean-field temperature by a median 1%. It changed those stiffnesses and magnon speeds that we would give as values by a median 3%, and one in ten by over 14%, and it reversed the order's stability against small turns in 9 of the metals.", "The remaining notes are on the crystal's structure and ground state.", "The gap with spin–orbit coupling isn't given, since it didn't pass our checks.", "The magnetic order is undecided, since the lowest states are too close to rank with confidence."]}, "run_times": {"this_property": ["r²SCAN single point (12 atoms, 80 k-points, spin-polarised, light settings): 15 s on 4 vCPUs (Intel Xeon).", "r²SCAN single point with exchange couplings (12 atoms, 8×8×8 k-mesh, spin-polarised): 10 min on 8 vCPUs (Intel Xeon).", "UppASD, classical Heisenberg Monte Carlo temperature scan with the model's ground state and spin waves (1 spin and 127 couplings per cell, supercells of some thousands of spins): 2.0 min on 2 vCPUs (AMD EPYC).", "Together these used 85 vCPU-minutes."]}}